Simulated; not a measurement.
{"formula": "BaMnIrO6", "space_group": "P312", "property": "relaxed structure and formation energy", "method": {"name": "r²SCAN+U (U = 1.7 eV on Mn)", "program": "our DFT code", "known_error": "On oxides and halides with a U in our tests, it missed measured formation enthalpies by 0.03 eV per atom and volumes by 1% on average. Its competing phases and elements may have used one too. Put on one zero, their energies agreed within 0.13 meV per atom in nine of ten, but about one magnetic run in fifty ended in another state."}, "notes": ["A learned potential took the relaxation's first steps, and DFT finished it. No distortion of lower symmetry was looked for, except any that an order of spins or orbitals brings, so the crystal may be unstable against one.", "The values with spin–orbit coupling rest on a further run, with no atom moved and the spins started along c. All the others leave it out. In our tests on six compounds, our DFT code and VASP differed by 0.01 eV per atom on average in the coupling's effect on the formation energy.", "The hull is built from a list of measured and predicted phases of these elements, in the same method. Most of those were relaxed by a learned potential and then loosely by DFT, which in a few left the potential's cell as it was.", "The energies of the metals with a U, and of O₂, F₂ and Cl₂, each have a shift that is fitted to measured formation enthalpies.", "The formation energy is relative to bcc Ba, Mn's fitted energy, fcc Ir and O₂'s fitted energy.", "Our list of phases has no other structure of this formula, so none was compared.", "Its gap is called direct or indirect in the zone of the magnetic cell, which is twice as large as the crystal's primitive cell and folds its bands.", "The magnetic orders were compared without spin–orbit coupling, which is strong on Ir, and can change which is lowest.", "r²SCAN+U can choose the wrong magnetic order, or give one to a crystal that really has none."], "caution": "Some of these results are doubtful; see the notes after them.", "values": {"formation_energy_eV_per_atom": -1.799, "energy_above_hull_meV_per_atom": 0, "band_gap_eV": 0.55, "gap_is_direct": false, "least_direct_gap_eV": 0.75, "density_g_per_cm3": 6.13, "volume_Å3_per_atom": 14.46, "magnetic_order": "antiferromagnetic", "kind_of_order_is_decided_in_this_method": true, "net_moment_μB_per_formula_unit": 0.0, "formation_energy_with_spin_orbit_eV_per_atom": -1.809, "band_gap_with_spin_orbit_eV": 0.47, "dimensions_of_bonding": 3, "is_polar": false, "nearest_neighbours_Å": {"Mn–O": 1.9, "Ir–O": 1.93, "Ba–O": 2.67}, "neighbours": {"Ba": "6 O at 2.67 Å [BaO₆ octahedron, angles 79 to 102°]", "Mn": "6 O at 1.90 Å [MnO₆ octahedron, angles 80 to 98°]", "Ir": "6 O at 1.93 Å [IrO₆ octahedron, angles 78 to 98°]", "O": "1 Mn at 1.90 Å, 1 Ir at 1.93 Å (Mn–O–Ir 101°) and 1 Ba at 2.67 Å"}, "shortest_distances_of_other_pairs_Å": {"Mn–Ir": 2.95}, "lowest_mixture_of_other_formulas": [{"formula": "Ba4Ir6O19", "space_group": "I23", "share_of_atoms": 0.403, "formation_energy_eV_per_atom": -1.671, "structure_is_by_analogy": true}, {"formula": "BaMn8O16", "space_group": "P-1", "share_of_atoms": 0.347, "formation_energy_eV_per_atom": -2.064, "structure_is_by_analogy": true}, {"formula": "Ba3Ir2O9", "space_group": "R-3c", "share_of_atoms": 0.194, "formation_energy_eV_per_atom": -2.007, "structure_is_from": "Alexandria"}, {"formula": "O2", "share_of_atoms": 0.056}], "energy_above_that_mixture_meV_per_atom": -19}, "structure": {"cell": {"a": 5.111, "c": 5.752}, "sites": [["Ba", "1a", 0, 0, 0], ["Mn", "1d", "1/3", "2/3", 0.5], ["Ir", "1f", "2/3", "1/3", 0.5], ["O", "6l", 0.0043, 0.384, 0.6838]], "relaxed_in": "r²SCAN+U (U = 1.7 eV on Mn)", "before_relaxation": {"source": "a calculated one from the Alexandria database", "space_group": "P312", "cell": {"a": 5.2, "c": 5.796}, "sites": [["Ba", "1a", 0, 0, 0], ["Mn", "1d", "1/3", "2/3", 0.5], ["Ir", "1f", "2/3", "1/3", 0.5], ["O", "6l", 0.0032, 0.3841, 0.6855]]}}, "notes_on_the_results": {"notes": ["Through its 6 O, Ba shares corners with 6 Mn and 6 Ir. Through its 6 O, Mn shares edges with 3 Ir, and corners with 6 Ba. Through its 6 O, Ir shares edges with 3 Mn, and corners with 6 Ba.", "Occupations of the d shells' natural orbitals, out of 1 for each spin, with U = 1.7 eV on Mn: Mn, majority 0.99, 0.98 × 2, 0.50 × 2 and minority 0.32 × 2, 0.15 × 2, 0.11.", "The crystal has moments on Ir, which has no U, and in our tests on such compounds the gap in r²SCAN+U was typically a third of HSE06's."]}, "run_times": {"relaxation_and_ground_state": ["The learned potential PET-OMat, first guess at the structure, which DFT may not use (9 atoms): 10 s on 4 vCPUs (AMD EPYC).", "Our DFT code, r²SCAN+U single point, 19 runs: from 10 s (9 atoms, 81 k-points, spin-polarised) to 29 s (18 atoms, 96 k-points, spin-polarised, light settings) on 4 vCPUs, summing to 5.6 min.", "Our DFT code, r²SCAN+U single point, 7 runs (18 atoms, spin-polarised): from 8 s (96 k-points, light settings) to 20 s (256 k-points) on 16 vCPUs (AMD EPYC), summing to 1.8 min.", "Our DFT code, r²SCAN+U search for the lowest filling of the orbitals (9 atoms, 3×3×3 k-mesh, spin-polarised, light settings): 14 s on 4 vCPUs (AMD EPYC).", "Our DFT code, r²SCAN+U relaxation, 3 runs (spin-polarised, 6 steps): from 8 s (9 atoms, 180 k-points) to 17 s (18 atoms, 108 k-points) on 16 vCPUs (AMD EPYC), summing to 35 s.", "Our DFT code, r²SCAN+U single point with band energies, 4 runs (18 atoms, spin-polarised): from 10 s (75 k-points, bands at 11 k-points) to 31 s (256 k-points, bands at 87 k-points) on 16 vCPUs (AMD EPYC), summing to 81 s.", "Our DFT code, r²SCAN+U+SOC single point with band energies (18 atoms, 75 k-points, bands at 11 k-points): 61 s on 16 vCPUs (AMD EPYC).", "Together these used 1.7 vCPU-hours."]}}